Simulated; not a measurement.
{"what": "The least recoil energy that knocks Mo off a surface, as in sputtering and in the ion step of plasma atomic layer etching", "surface": "a monolayer of MoS₂, then modified (S replaced by Cl: 2 in the cell, or 1.4 per nm²)", "kick": "It's given to the Mo atom, along the outward normal.", "series": "Other records change the material, its ending, the modifier, its coverage, the kicked atoms or the angle.", "method": "Born–Oppenheimer molecular dynamics in plane-wave PAW DFT, with r²SCAN in VASP, a cutoff of 400 eV and no dipole correction. It has Γ alone, Gaussian smearing of 0.08 eV, whose free energy it follows, and the PAW files Cl, Mo and S.", "search": "The kicked atoms are given one common velocity, and the rest start still, at 0 K. Velocity Verlet moves them on VASP's forces, with no thermostat and a time step that keeps each move under about 0.1 Å. As bonds stretch, the electrons are solved again from spin-polarised starts, and a lower state is taken. A trial near the threshold then goes back to about where that state became the lower. The energy that it still gains is added to the outward motion of the kicked atoms and their ligands. A trial ends once the leading atom has turned back, or has come clear, with whatever it carries, by 2.5 Å more than the covalent radii's sum and at least 4 Å, or by 0.8 Å less once it's over the whole slab and pulled by under 0.2 eV/Å. One that does neither in 1.6 ps or 700 steps, or that nears the slab's next image, counts as not leaving. One that is clear counts as leaving if it has energy to spare. That is its kinetic energy along the normal, less the binding that remains and the numerical drift of the total energy, of which a hot molecule, or one with atoms that weren't kicked, is charged only its rise's share. The binding comes from the slab and the fragment calculated apart, each neutral and as it stands. Kicks are tried until one that takes it off and one that doesn't lie within 6%. That assumes that a stronger kick never does less, which can fail where the atom runs into others or can take them with it. Where that seemed likely, a weaker kick was tried too.", "limits": "This is one site and one direction, and counts only the first flight. What leaves is taken to be neutral, and the electrons stay in their lowest state that was found. Their total spin is free to change, which a real flight may be too quick for, and would then cost more. There are no vibrations, which would spread the threshold, and no spin–orbit coupling, which would lower it for a heavy open-shell atom. It isn't the ion energy at which sputtering begins, since an ion passes on only part of its energy, and that has to be turned outwards.", "check_against_measurements": "Three thresholds in r²SCAN were checked against electron-beam damage. A threshold's largest part is the energy to free an atom, which was checked by 24 elements' cohesive energies, without zero-point or spin–orbit terms. In r²SCAN those are a mean of 0.36 eV (6%) off, and the differences between elements 0.51 eV (25%), of which 94% have the right sign. The three thresholds meet the marks that were set beforehand, and those differences miss theirs, of 20%. Neither check has a surface of this sort, so it's unchecked.", "slab": "Mo₁₆Cl₂S₃₀, over 140 Å². The sheet has the bulk crystal's lattice, and hangs free. The modified layer is the lowest, in r²SCAN+rVV10 in our DFT code, of those that learned potentials proposed after 10,865 trial structures. A plasma leaves a layer that is less ordered, and often thicker. Its lattice is r²SCAN+rVV10's, from our DFT code. Its free atoms were relaxed in r²SCAN in VASP, to a largest force of 0.03 eV/Å.", "threshold_in_r²SCAN": {"eV": 15.3, "between_eV": [14.88, 15.7], "found": "as the middle of those two kicks, to within 2.7%", "the_Mo_leaves_just_above_it_as": "MoCl"}, "the_kicked_atoms": {"about": "In r²SCAN, before the kick. Bonds are judged by distance, up to 1.25 times the covalent radii's sum, but none is counted between a compound's cations, and only one for an H on a non-metal. Bader's charges scatter by about 0.1 e between like atoms.", "kicked_mass_Da": 96.0, "depth_of_the_Mo_under_the_highest_atom_Å": 1.77, "bonds_to_the_rest_Å": {"Mo–S": [2.39, 2.4, 2.4, 2.4, 2.41], "Mo–Cl": [2.51]}, "in_the_way": "Going straight, a kicked Mo would pass 1.83 Å from S 34. They're 2.39 Å apart at rest, and their covalent radii sum to 2.59. So it probably has to squeeze past, and the threshold may not be a measure of its bonds alone.", "Bader_charges_e": {"the_kicked_Mo": 1.11, "mean_of_the_atoms_that_hold_it": {"Cl": -0.5, "S": -0.56}}, "the_slab's_gap_on_these_k_points_eV": 0.45}, "frozen_removal_energy": {"about": "The energy to take the kicked atoms far away with every atom frozen, theirs and the slab's, as single points on the r²SCAN structure. The slab and the free atoms are each neutral, and each the lowest that a few starting spins led to. The other methods start from r²SCAN's electronic states, and only rVV10 has long-range dispersion. Nothing relaxes, so it's more than a desorption energy.", "eV": {"r²SCAN": 11.0, "r²SCAN+rVV10": 11.33, "PBEsol": 12.73, "RPBE": 10.61, "HSE06": 11.05}, "the_methods": "agree that it costs energy", "spread_eV": 2.12, "spread_%_of_r²SCAN's": 19.3, "moments_in_r²SCAN_μB": {"free Mo": 6, "the slab that is left": 4.0}}, "trials_in_r²SCAN": [{"kick_eV": 14.88, "outcome": "the Mo turned back", "after_fs": 801, "steps_calculated": 282, "highest_rise_Å": 6.32, "gained_by_changes_of_spin_state_eV": 0.05, "drift_of_the_total_energy_%_of_the_kick": 0.5}, {"kick_eV": 15.7, "outcome": "MoCl leaves", "after_fs": 256, "steps_calculated": 85, "highest_rise_Å": 5.64, "kinetic_energy_along_the_normal_eV": 1.04, "binding_that_remains_eV": 0.19, "spare_eV": 0.79, "gained_by_changes_of_spin_state_eV": 0.15, "drift_of_the_total_energy_%_of_the_kick": 0.5}], "least_energy_of_a_particle_that_could_give_the_kick": {"about": "By the kinematics of one elastic head-on collision, from the r²SCAN threshold. They hold only for one direct hit from behind the atom, as by an electron that has crossed a thin foil, and aren't thresholds for a plasma's ions.", "an_ion_eV": {"He": 99.4, "Ne": 26.6, "Ar": 18.4, "Kr": 15.4, "Xe": 15.7}, "an_electron_keV": 461.0}, "tests_of_the_method": {"The frozen removal energy in r²SCAN on a shifted 2×2 mesh": {"eV": 10.85, "difference_eV": -0.15, "difference_%": -1.3}}, "structure": {"about": "In Å, with atoms counted from 0.", "cell": [[12.693, 0.0, 0.0], [-6.346, 10.992, 0.0], [0.0, 0.0, 17.3]], "symbols": ["S", "S", "S", "S", "S", "S", "S", "S", "S", "S", "S", "S", "S", "S", "S", "S", "Mo", "Mo", "Mo", "Mo", "Mo", "Mo", "Mo", "Mo", "Mo", "Mo", "Mo", "Mo", "Mo", "Mo", "Mo", "Mo", "S", "S", "S", "S", "S", "S", "S", "S", "S", "S", "S", "S", "S", "S", "Cl", "Cl"], "positions": [[1.587, 0.906, 1.983], [0.0, 3.669, 1.996], [-1.592, 6.424, 2.014], [-3.157, 9.142, 2.01], [4.773, 0.924, 2.01], [3.201, 3.677, 2.012], [1.593, 6.424, 2.013], [0.0, 9.156, 2.007], [7.92, 0.924, 2.01], [6.347, 3.711, 2.024], [4.716, 6.442, 2.007], [3.157, 9.142, 2.01], [11.106, 0.907, 1.984], [9.492, 3.678, 2.013], [7.977, 6.442, 2.006], [6.346, 9.118, 1.973], [0.0, 1.823, 3.546], [-1.588, 4.582, 3.56], [-3.145, 7.328, 3.597], [-4.749, 10.066, 3.536], [3.163, 1.819, 3.552], [1.589, 4.583, 3.559], [0.0, 7.325, 3.573], [-1.577, 10.076, 3.57], [6.346, 1.854, 3.572], [4.747, 4.638, 3.58], [3.145, 7.328, 3.597], [1.577, 10.076, 3.57], [9.53, 1.819, 3.552], [7.945, 4.639, 3.58], [6.347, 7.257, 3.467], [4.75, 10.066, 3.536], [1.576, 0.899, 5.106], [0.0, 3.654, 5.109], [-1.565, 6.399, 5.135], [-3.172, 9.187, 5.12], [4.758, 0.928, 5.112], [3.17, 3.648, 5.105], [1.565, 6.399, 5.135], [0.0, 9.159, 5.131], [7.934, 0.928, 5.113], [6.346, 3.687, 5.132], [3.172, 9.187, 5.121], [11.118, 0.899, 5.106], [9.522, 3.648, 5.106], [6.346, 9.091, 5.042], [4.643, 6.372, 5.369], [-4.643, 6.372, 5.37]], "held_atoms": [], "kicked_atoms": [18], "direction_of_the_kick": [0, 0, 1], "moves_of_over_0.2_Å_by_the_end_of_the_trial_at_15.7_eV": {"S 0": [-0.08, 0.13, 0.32], "S 1": [0.06, -0.1, 0.29], "S 3": [-0.15, 0.01, 0.18], "S 4": [-0.05, 0.08, 0.27], "S 5": [-0.1, -0.07, 0.41], "S 6": [0.18, -0.11, 0.27], "S 7": [-0.03, -0.1, 0.25], "S 8": [-0.04, -0.1, 0.35], "S 9": [-0.07, -0.15, 0.24], "S 10": [-0.01, 0.0, 0.42], "S 11": [-0.08, 0.03, 0.36], "S 12": [-0.06, -0.01, 0.39], "S 14": [0.57, 0.37, 1.38], "Mo 16": [-0.06, 0.0, 0.36], "Mo 18": [0.65, 0.4, 5.64], "Mo 20": [-0.03, -0.03, 0.37], "Mo 21": [-0.02, -0.03, 0.39], "Mo 22": [0.03, -0.19, 0.15], "Mo 23": [-0.19, -0.01, 0.17], "Mo 24": [-0.03, -0.08, 0.31], "Mo 25": [-0.04, -0.12, 0.3], "Mo 26": [-0.04, 0.06, 0.33], "Mo 27": [-0.04, -0.04, 0.36], "Mo 28": [-0.1, 0.04, 0.29], "Mo 30": [0.03, 0.05, 0.32], "Mo 31": [-0.03, -0.04, 0.32], "S 32": [-0.11, -0.13, 0.29], "S 33": [-0.17, 0.0, 0.27], "S 36": [0.03, -0.13, 0.26], "S 37": [-0.03, -0.05, 0.43], "S 38": [0.02, 0.04, 0.3], "S 39": [-0.18, -0.16, 0.13], "S 40": [-0.05, 0.01, 0.39], "S 41": [0.03, 0.01, 0.23], "S 42": [-0.03, 0.0, 0.43], "S 43": [-0.1, 0.03, 0.33], "S 44": [-0.03, 0.2, 0.16], "S 45": [0.06, -0.06, 0.24], "Cl 46": [0.13, 0.05, 0.17], "Cl 47": [0.36, 0.39, 4.3]}}, "run_times": ["r²SCAN relaxation in VASP (48 atoms): 499 s on 16 vCPUs (Intel Xeon).", "single point in VASP (r²SCAN), 5 runs (46 to 48 atoms): 179 to 512 s each on 16 vCPUs (AMD EPYC, Intel Xeon).", "single points of a free atom or molecule in VASP, in several spin states (r²SCAN), 2 runs (1 to 2 atoms): 260 to 297 s each on 16 vCPUs (AMD EPYC, Intel Xeon).", "a leg of a r²SCAN trajectory in VASP, 9 runs (48 atoms): 2,169 to 5,219 s each on 16 vCPUs (AMD EPYC, Intel Xeon).", "single points in VASP (r²SCAN, r²SCAN+rVV10, PBEsol, RPBE), 2 runs (47 to 48 atoms): 211 to 218 s each on 16 vCPUs (AMD EPYC, Intel Xeon).", "single points of a free atom or molecule in VASP, in several spin states (r²SCAN, r²SCAN+rVV10, PBEsol, RPBE) (1 atoms): 277 s on 16 vCPUs (AMD EPYC).", "r²SCAN single point in VASP, with Bader's charges by critic2 (48 atoms): 114 s on 16 vCPUs (Intel Xeon).", "single points in VASP (r²SCAN, HSE06), 2 runs (47 to 48 atoms): 250 to 691 s each on 16 vCPUs (Intel Xeon).", "single points of a free atom or molecule in VASP, in several spin states (r²SCAN, HSE06) (1 atoms): 234 s on 16 vCPUs (AMD EPYC)."]}